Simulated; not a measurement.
{"formula": "CdPd2(PO4)2", "space_group": "Fddd", "property": "relaxed structure and formation energy", "method": {"name": "r²SCAN", "program": "dft", "known_error": "On oxides and halides in our tests, it missed measured formation enthalpies by 0.07 eV per atom and volumes by 1% on average. Its competing phases and elements may have used any of our builds. Put on one zero, their energies agreed within 0.13 meV per atom in nine of ten, but about one magnetic run in fifty ended in another state."}, "notes": ["A learned potential took the relaxation's first steps, and DFT finished it. No distortion of lower symmetry was looked for, except any that an order of spins or orbitals brings, so the crystal may be unstable against one.", "The hull is built from a list of measured and predicted phases of these elements, in the same method. Most of those were relaxed by a learned potential and then loosely by DFT, which in a few left the potential's cell as it was.", "In our tests the cohesive energies of 22 transition metals missed by 0.4 eV per atom on average, and a compound carries its elements' errors in proportion.", "A label such as O1 counts that element's sites, in the structure's order.", "Our list of phases has no other structure of this formula, so none was compared.", "The gap of an oxide of Zn, Cd, In or tetravalent Sn in r²SCAN is often half the real one."], "structure": {"origin_choice": 2, "cell": {"a": 6.956, "b": 11.494, "c": 15.643}, "sites": [["Cd", "8a", 0.125, 0.125, 0.125], ["Pd", "16d", 0.5, 0.5, 0.5], ["P", "16g", 0.125, 0.125, 0.329], ["O", "32h", 0.0514, 0.3754, 0.2305], ["O", "32h", 0.1162, 0.0145, 0.8646]], "relaxed_in": "r²SCAN", "before_relaxation": {"source": "a guess, made by putting other elements into another crystal's structure, and relaxing or resizing it with learned potentials", "space_group": "Fddd", "origin_choice": 2, "cell": {"a": 6.961, "b": 11.467, "c": 15.684}, "sites": [["Cd", "8a", 0.125, 0.125, 0.125], ["Pd", "16d", 0.5, 0.5, 0.5], ["P", "16g", 0.125, 0.125, 0.3293], ["O", "32h", 0.0518, 0.3744, 0.2299], ["O", "32h", 0.1181, 0.014, 0.8647]]}}, "values": {"formation_energy_eV_per_atom": -1.7, "energy_above_hull_meV_per_atom": 0, "cohesive_energy_eV_per_atom": 4.68, "band_gap_eV": 0.92, "gap_is_direct": true, "least_direct_gap_eV": 0.92, "density_g_per_cm3": 5.47, "volume_Å3_per_atom": 12.03, "magnetic_order": "none", "dimensions_of_bonding": 3, "is_polar": false, "nearest_neighbours_Å": {"P–O": 1.54, "Pd–O": 2.01, "Cd–O": 2.33}, "neighbours": {"Cd": "8 O (4 at 2.33 and 4 at 2.57 Å)", "Pd": "4 O (2 at 2.01 and 2 at 2.03 Å) [PdO₄ square, angles 83 to 97°]", "P": "4 O (2 at 1.54 and 2 at 1.55 Å)", "O1": "1 P at 1.54 Å, 1 Pd at 2.01 Å (P–O–Pd 130°) and 1 Cd at 2.57 Å", "O2": "1 P at 1.55 Å, 1 Pd at 2.03 Å (P–O–Pd 124°) and 1 Cd at 2.33 Å"}, "shortest_distances_of_other_pairs_Å": {"Pd–Pd": 3.36, "Cd–Pd": 3.56}, "lowest_mixture_of_other_formulas": [{"formula": "CdP2O6", "space_group": "Pbca", "share_of_atoms": 0.692, "formation_energy_eV_per_atom": -2.176, "structure_is_from": "the Materials Project"}, {"formula": "PdO", "space_group": "P4_2/mmc", "share_of_atoms": 0.308, "formation_energy_eV_per_atom": -0.586, "structure_is_from": "the Materials Project"}], "energy_above_that_mixture_meV_per_atom": -13}, "notes_on_the_results": {"notes": ["Through its 8 O, Cd shares edges with 4 Pd and 2 P, and corners with 4 P. Through its 4 O, Pd shares edges with 2 Cd, and corners with 4 P. Through its 4 O, P shares an edge with 1 Cd, and corners with 2 Cd and 4 Pd.", "The formation energy is relative to hcp Cd, fcc Pd (ferromagnetic in r²SCAN, unlike the real metal; the moments lower that metal by about 10 meV per Pd atom), black P (measured enthalpies usually start from red P or else from white P, which lies higher) and O₂ molecules.", "The relaxed crystal is itself among the listed phases, one built by analogy with a form of HgPd₂P₂O₈.", "No moments survive from a start with parallel spins.", "The band gap is direct, at Γ."]}, "run_times": {"relaxation_and_ground_state": ["The learned potential PET-MAD, first guess at the structure, which DFT may not use (26 atoms): 16 s on 4 vCPUs (AMD EPYC).", "r²SCAN single point (26 atoms, 32 k-points, spin-polarised): 27 s on 4 vCPUs (Intel Xeon).", "r²SCAN single point, 2 runs (26 atoms): 13 s (128 k-points) and 19 s (135 k-points) on 16 vCPUs (Intel Xeon).", "r²SCAN relaxation (26 atoms, 63 k-points, 6 steps): 11 s on 16 vCPUs (Intel Xeon).", "r²SCAN single point with band energies (26 atoms, 84 k-points, bands at 77 k-points): 21 s on 16 vCPUs (Intel Xeon).", "r²SCAN single point with band energies (26 atoms, 84 k-points, bands at 4 k-points): 45 s on 4 vCPUs (Intel Xeon).", "Together these used 23 vCPU-minutes."]}}